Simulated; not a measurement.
{"formula": "CsCaVS4", "space_group": "P2_1/m", "property": "Bader charges", "method": {"name": "r²SCAN+rVV10, with Bader's analysis of the density", "program": "our DFT code", "known_error": "In our tests on over 100 crystals, our DFT code's and VASP's mean charges of an element differed by 0.01 e in the median, and by about 0.3 e at most, in perchlorates, where our DFT code's match a calculation with all the electrons."}, "notes": ["A Bader charge is not an oxidation state: in a salt it's usually smaller, and in an alloy it also counts how the atoms share the space.", "Our own script averages the atoms' charges, and gives any maximum of the density on a bond between two like atoms of a non-metal or metalloid to those atoms.", "The remaining notes are on the crystal's structure and ground state.", "The gap in r²SCAN+rVV10 is typically 20 to 30% too narrow, by our tests."], "values": {"mean_charges_e": {"Cs": 0.84, "Ca": 1.54, "V": 1.6, "S": -1.0}, "mean_basin_volumes_Å3": {"Cs": 38.0, "Ca": 13.8, "V": 9.4, "S": 32.7}}, "structure": {"cell": {"a": 6.415, "b": 6.745, "c": 9.404, "beta": 109.28}, "sites": [["Cs", "2e", 0.2219, 0.25, 0.4329], ["Ca", "2e", 0.2744, 0.25, 0.9591], ["V", "2e", 0.7034, 0.25, 0.8297], ["S", "2e", 0.904, 0.25, 0.0595], ["S", "2e", 0.9018, 0.25, 0.686], ["S", "4f", 0.5139, 0.498, 0.2104]], "relaxed_in": "r²SCAN+rVV10", "starting_structure": "a calculated one from the Alexandria database"}, "ground_state": {"method": "r²SCAN+rVV10", "program": "our DFT code", "energy_above_hull_meV_per_atom": 0, "magnetic_order": "none"}, "run_times": {"this_property": ["Our DFT code, r²SCAN+rVV10 single point with Bader charges (14 atoms, 96 k-points): 13 s on 16 vCPUs (AMD EPYC)."]}}